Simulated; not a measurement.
{"material": "amorphous SiO₂/largely crystalline HfO₂ with an oxide layer of 75% Y and 25% Sr", "family": "dipole layers between amorphous silica and largely crystalline hafnia", "design": {"dopant": "Sr", "codopant": "Y", "share": 75}, "added_cations_1e14_per_cm2": {"Sr": 1.81, "Y": 5.44}, "method": "Learned potentials made this structure. NEP89 quenched the two films, and PET-MAD relaxed them, and then, with every mass set to 25 u, melted the middle of the stack at 5000 K, held it at 3200 K for 4.5 ps, cooled it to 1400 K in 9 ps and then to 100 K, and relaxed it. r²SCAN at 500 eV (PAW, Γ point, dipole correction) then relaxed it for up to 12 steps, towards 0.12 eV/Å. Atoms tagged 0 stayed where the potentials put them, and those tagged 2 moved as one body. The undoped stacks' and crystalline oxides' values were calculated beforehand in the DFT code, with the same PAW files. A threshold shift is the vacuum step of a blank, which is the same stack with a layer of HfO₂, less this stack's.", "check_against_measurements": "This method missed its check: for six elements, differences between mean shifts were 0.32 V off, where 0.25 was allowed and predicting no change gives 0.44. That supports a large change's direction, and not its size. The other quantities are unchecked. Measured with Sr alone, in other stacks: the most negative of five caps of unknown dose (Kirsch et al., Applied Physics Letters, 2008), whose shifts were 0.25 to 0.6 V in size (Sivasubramani et al., VLSI Symposium 2007). Measured with Y alone, in other stacks: −0.14 V for 0.1 nm of its oxide, and −0.22 V for 0.7 nm (Zheng et al., IEEE Transactions on Electron Devices, 2022).", "limits": "There is no silicon channel, gate metal or fixed charge, and the layer was put at the interface by hand. The potentials have no explicit long-range electrostatics. PET-MAD's energies favour large dipoles more than r²SCAN's do, so it probably exaggerates differences between layers. The slab's free faces can set its gap. The melt's height is fixed by an assumed volume for each oxide, which the added thickness mostly repeats.", "note": "This is one small glass. Its step scatters from glass to glass by 0.6 to 1.2 V, depending on the layer, so only the mean of many is a prediction. A state's shares are as the DFT code divides it among the atoms, and another division would give other shares.", "zero_of_the_shifts": "The blank only adds HfO₂ to HfO₂, which should shift nothing, yet its vacuum step lies 0.26 ± 0.05 V from that of the stack with no layer, for an unknown cause. So the zero of these shifts is unsure by about that much, and those from the blank were mostly more negative than the measured ones.", "threshold_shift_of_all_cells_V": {"mean": -0.587, "standard_error": 0.08, "cells": 128, "mean_from_the_stack_with_no_layer": -0.322}, "r2SCAN": {"vacuum_step_hafnia_less_silica_eV": -0.977, "slab_gap_eV": 4.534, "highest_filled_state_shares": {"Si": 0.02, "O": 0.95, "Hf": 0.02, "Y": 0.02, "Sr": 0.0}, "lowest_empty_state_shares": {"Si": 0.04, "O": 0.52, "Hf": 0.24, "Y": 0.14, "Sr": 0.06}, "threshold_shift_V": -0.503, "largest_force_left_eV_per_angstrom": 0.07, "dopants": {"Sr": {"effective_coordination_number": 3.39, "oxygen_bond_angstrom": 2.407, "share_of_its_oxygens_on_Si": 0.14, "share_of_its_oxygens_on_Hf": 0.86}, "Y": {"effective_coordination_number": 5.25, "oxygen_bond_angstrom": 2.254, "share_of_its_oxygens_on_Si": 0.45, "share_of_its_oxygens_on_Hf": 0.55}}, "Si_O_Si_bridges": 43, "oxygens_on_one_Si": 10, "O_O_bonds": 0}, "structure_from_the_learned_potentials": {"cell_angstrom": [10.5, 10.5, 29.0], "elements": "Si O Si O O O O O O Si O O Si O O O Si O O O Si O O O Si O O O O O Si O Si Si Si Si Si Si O O O O O Si Si O O O Si O O Si O Si Si O O Si O Si O O O O Si O O O O O Si O O Hf O O O O O O O O Hf Hf O Hf O O Hf O O O O O O O O O Hf Hf Hf Hf Hf Hf Hf O Hf O O O O O Hf Hf Hf Hf O O O Hf O O O Hf O O O Hf O O O O O Hf Hf O O O O Hf O Hf O O O O Y Y Y Sr O O O O Y O Sr O Y Y O O O", "tags": "0010100110000100011111110000010100001110001101101101011001100100011011102112212211121121212121122212121112211112112122112222112222121221121212211111111111111111111", "positions_angstrom": [[4.132, 8.754, 5.818], [2.688, 8.373, 5.116], [9.87, 9.413, 12.272], [7.721, 10.191, 6.18], [8.476, 8.555, 11.969], [3.812, 10.216, 6.426], [1.936, 1.716, 5.937], [3.328, 3.644, 9.606], [3.615, 8.621, 12.389], [5.612, 3.394, 6.53], [0.353, 2.418, 8.026], [10.269, 0.332, 6.533], [8.254, 7.881, 8.354], [9.62, 2.641, 10.214], [8.756, 3.938, 7.789], [3.432, 5.638, 8.236], [9.342, 2.672, 8.62], [9.94, 0.341, 11.489], [2.013, 6.55, 12.138], [4.625, 1.8, 10.159], [3.434, 7.259, 11.606], [5.787, 4.243, 10.737], [10.062, 1.437, 15.02], [1.176, 6.478, 9.703], [0.407, 1.832, 6.488], [3.043, 1.366, 8.206], [9.001, 9.326, 8.336], [4.945, 4.82, 6.107], [0.233, 7.231, 5.438], [0.522, 8.513, 11.501], [9.237, 6.753, 5.876], [3.419, 7.602, 10.011], [8.638, 3.799, 6.162], [2.546, 6.866, 8.861], [3.883, 5.871, 6.682], [1.753, 7.31, 5.964], [0.712, 6.93, 11.183], [10.331, 2.783, 14.133], [4.569, 0.454, 12.794], [9.83, 2.774, 5.661], [2.514, 5.866, 5.786], [5.71, 3.415, 8.134], [1.662, 1.674, 10.522], [3.337, 9.966, 13.24], [7.04, 8.724, 5.96], [5.802, 4.593, 13.53], [1.916, 0.171, 13.146], [8.46, 1.379, 8.142], [4.975, 3.351, 9.635], [9.032, 3.735, 14.42], [4.424, 7.41, 6.706], [8.338, 7.062, 11.345], [5.634, 8.903, 5.156], [5.855, 5.223, 12.055], [0.148, 1.774, 11.189], [9.16, 6.843, 7.499], [8.917, 5.226, 5.449], [3.011, 2.026, 9.683], [7.97, 7.249, 9.786], [3.354, 1.25, 6.638], [6.888, 8.104, 7.482], [9.774, 6.268, 11.544], [7.098, 3.296, 5.865], [4.581, 2.198, 6.126], [8.854, 0.055, 7.292], [5.983, 10.069, 14.841], [1.353, 8.509, 16.417], [1.863, 7.658, 7.583], [7.198, 6.163, 12.028], [4.604, 6.251, 11.974], [5.674, 0.86, 13.888], [8.114, 7.74, 5.214], [9.324, 1.561, 23.829], [7.071, 1.6, 18.47], [8.231, 5.029, 20.252], [6.514, 1.559, 23.88], [9.324, 5.063, 23.827], [8.364, 10.333, 18.21], [1.584, 3.31, 22.068], [4.08, 8.56, 23.83], [8.459, 3.393, 18.308], [0.402, 5.766, 17.055], [1.785, 8.694, 18.332], [0.119, 10.308, 23.456], [2.99, 5.166, 16.321], [4.438, 3.31, 19.735], [4.075, 1.566, 23.825], [5.548, 1.536, 19.965], [7.952, 1.56, 22.357], [5.496, 5.117, 19.943], [4.116, 6.809, 21.871], [5.812, 10.348, 18.082], [9.33, 8.562, 23.83], [7.343, 1.675, 16.44], [5.559, 8.523, 19.873], [4.072, 5.063, 23.831], [6.514, 5.059, 23.881], [4.109, 3.317, 21.871], [6.961, 5.083, 18.481], [5.369, 6.81, 23.456], [7.113, 8.539, 18.378], [2.703, 5.061, 22.355], [9.77, 3.333, 19.822], [9.567, 6.741, 19.832], [4.34, 6.841, 19.714], [6.835, 3.31, 22.067], [0.121, 6.81, 23.452], [2.818, 6.909, 18.341], [0.616, 3.214, 18.03], [8.292, 1.556, 20.181], [2.386, 1.294, 16.387], [9.361, 3.309, 21.873], [1.951, 5.021, 18.181], [1.792, 1.563, 18.498], [7.951, 5.06, 22.356], [4.492, 10.261, 19.825], [9.364, 10.309, 21.872], [1.265, 5.061, 23.878], [8.291, 6.759, 18.34], [9.668, 10.324, 19.719], [1.264, 1.559, 23.884], [6.521, 8.562, 23.882], [6.838, 10.309, 22.064], [5.364, 3.31, 23.454], [2.992, 4.986, 20.104], [0.589, 10.45, 18.161], [6.84, 6.812, 22.07], [5.372, 10.308, 23.455], [1.588, 10.311, 22.068], [4.114, 10.307, 21.873], [8.279, 8.608, 20.203], [9.364, 6.812, 21.87], [5.87, 3.309, 18.207], [2.707, 8.561, 22.356], [2.7, 1.561, 22.357], [3.003, 1.56, 20.172], [3.169, 3.21, 18.097], [1.59, 6.812, 22.062], [0.318, 1.594, 20.012], [0.115, 3.309, 23.456], [3.014, 8.617, 20.241], [7.956, 8.56, 22.357], [1.271, 8.559, 23.879], [0.305, 5.148, 19.711], [3.37, 9.494, 14.826], [0.204, 2.602, 12.573], [8.127, 10.417, 15.411], [3.05, 3.194, 15.618], [4.408, 0.142, 16.374], [1.503, 6.539, 15.08], [7.117, 1.463, 13.581], [4.874, 1.951, 14.939], [7.363, 4.932, 16.393], [7.448, 8.548, 16.399], [6.927, 3.28, 14.906], [3.198, 10.225, 18.238], [6.109, 6.825, 15.511], [9.887, 9.465, 13.896], [1.136, 10.321, 15.166], [9.617, 4.177, 16.57], [5.728, 6.803, 17.999], [0.243, 8.379, 19.59], [1.028, 3.652, 14.859]]}, "structure_after_r2SCAN": {"cell_angstrom": [10.5, 10.5, 29.0], "elements": "Si O Si O O O O O O Si O O Si O O O Si O O O Si O O O Si O O O O O Si O Si Si Si Si Si Si O O O O O Si Si O O O Si O O Si O Si Si O O Si O Si O O O O Si O O O O O Si O O Hf O O O O O O O O Hf Hf O Hf O O Hf O O O O O O O O O Hf Hf Hf Hf Hf Hf Hf O Hf O O O O O Hf Hf Hf Hf O O O Hf O O O Hf O O O Hf O O O O O Hf Hf O O O O Hf O Hf O O O O Y Y Y Sr O O O O Y O Sr O Y Y O O O", "tags": "0010100110000100011111110000010100001110001101101101011001100100011011102112212211121121212121122212121112211112112122112222112222121221121212211111111111111111111", "positions_angstrom": [[4.132, 8.754, 5.818], [2.688, 8.373, 5.116], [10.098, 9.452, 12.205], [7.721, 10.191, 6.18], [8.678, 8.575, 12.058], [3.812, 10.216, 6.426], [1.936, 1.716, 5.937], [3.436, 3.641, 9.689], [4.068, 8.498, 12.397], [5.612, 3.394, 6.53], [0.353, 2.418, 8.026], [10.269, 0.332, 6.533], [8.254, 7.881, 8.354], [9.656, 2.663, 10.198], [8.756, 3.938, 7.789], [3.432, 5.638, 8.236], [9.342, 2.672, 8.62], [10.067, 0.378, 11.431], [2.171, 6.677, 12.094], [4.713, 1.748, 10.097], [3.605, 7.293, 11.479], [5.988, 4.142, 10.728], [10.689, 1.638, 14.849], [1.24, 6.383, 9.713], [0.407, 1.832, 6.488], [3.043, 1.366, 8.206], [9.001, 9.326, 8.336], [4.945, 4.82, 6.107], [0.233, 7.231, 5.438], [0.649, 8.551, 11.315], [9.237, 6.753, 5.876], [3.411, 7.728, 9.928], [8.638, 3.799, 6.162], [2.546, 6.866, 8.861], [3.883, 5.871, 6.682], [1.753, 7.31, 5.964], [0.82, 6.95, 11.162], [10.871, 2.969, 13.929], [5.314, 0.339, 12.379], [9.83, 2.774, 5.661], [2.514, 5.866, 5.786], [5.71, 3.415, 8.134], [1.735, 1.602, 10.4], [4.095, 10.0, 13.062], [7.04, 8.724, 5.96], [5.789, 4.7, 13.484], [2.688, 0.245, 12.979], [8.46, 1.379, 8.142], [5.077, 3.311, 9.657], [9.594, 3.928, 14.214], [4.424, 7.41, 6.706], [8.459, 7.111, 11.377], [5.634, 8.903, 5.156], [5.956, 5.221, 11.968], [0.256, 1.8, 11.077], [9.16, 6.843, 7.499], [8.917, 5.226, 5.449], [3.104, 2.018, 9.67], [8.041, 7.305, 9.827], [3.354, 1.25, 6.638], [6.888, 8.104, 7.482], [9.886, 6.304, 11.566], [7.098, 3.296, 5.865], [4.581, 2.198, 6.126], [8.854, 0.055, 7.292], [6.927, 10.455, 14.322], [2.1, 8.821, 16.064], [1.863, 7.658, 7.583], [7.287, 6.208, 12.048], [4.67, 6.125, 11.606], [6.401, 1.12, 13.309], [8.114, 7.74, 5.214], [10.202, 1.867, 23.408], [7.846, 1.91, 18.108], [9.088, 5.324, 19.827], [7.393, 1.864, 23.459], [10.202, 5.369, 23.406], [9.201, 10.634, 17.707], [2.463, 3.616, 21.647], [4.958, 8.865, 23.41], [9.25, 3.681, 17.862], [1.255, 6.134, 16.647], [2.641, 9.018, 17.941], [0.997, 10.614, 23.035], [3.792, 5.395, 15.854], [5.253, 3.623, 19.344], [4.953, 1.872, 23.404], [6.384, 1.849, 19.587], [8.83, 1.866, 21.936], [6.33, 5.414, 19.589], [4.994, 7.115, 21.45], [6.65, 10.624, 17.776], [10.208, 8.867, 23.409], [7.778, 1.893, 16.045], [6.37, 8.812, 19.528], [4.95, 5.369, 23.41], [7.392, 5.365, 23.46], [4.988, 3.622, 21.45], [7.754, 5.379, 18.11], [6.247, 7.116, 23.035], [7.87, 8.792, 18.055], [3.581, 5.367, 21.934], [10.603, 3.641, 19.373], [10.419, 7.05, 19.402], [5.144, 7.124, 19.32], [7.713, 3.616, 21.646], [1.0, 7.116, 23.031], [3.652, 7.213, 17.891], [1.41, 3.56, 17.596], [9.145, 1.84, 19.746], [3.217, 1.685, 15.944], [10.239, 3.615, 21.452], [2.782, 5.309, 17.74], [2.637, 1.917, 18.047], [8.83, 5.366, 21.935], [5.299, 10.572, 19.408], [10.242, 10.614, 21.451], [2.143, 5.366, 23.457], [9.123, 7.032, 17.914], [10.508, 10.645, 19.254], [2.142, 1.865, 23.463], [7.399, 8.867, 23.461], [7.716, 10.615, 21.643], [6.242, 3.616, 23.033], [3.827, 5.326, 19.695], [1.432, 10.779, 17.706], [7.718, 7.117, 21.649], [6.25, 10.614, 23.034], [2.466, 10.616, 21.647], [4.992, 10.613, 21.452], [9.128, 8.923, 19.771], [10.242, 7.117, 21.449], [6.675, 3.617, 17.841], [3.585, 8.867, 21.935], [3.579, 1.866, 21.936], [3.844, 1.843, 19.752], [3.981, 3.541, 17.749], [2.469, 7.118, 21.641], [1.159, 1.908, 19.562], [0.993, 3.615, 23.036], [3.841, 8.929, 19.809], [8.834, 8.866, 21.936], [2.149, 8.864, 23.458], [1.142, 5.462, 19.279], [4.312, 9.657, 14.653], [0.566, 2.68, 12.372], [8.879, 10.58, 15.292], [3.763, 3.524, 14.891], [5.369, 0.537, 15.964], [2.368, 6.956, 14.735], [7.582, 2.076, 12.858], [5.484, 2.107, 14.365], [8.01, 5.268, 16.003], [7.984, 8.773, 16.073], [7.474, 3.522, 14.587], [4.037, 10.558, 17.783], [6.569, 7.093, 15.227], [10.415, 9.592, 13.776], [1.872, 10.653, 14.97], [10.33, 4.665, 16.187], [6.511, 7.083, 17.684], [1.077, 8.706, 19.16], [1.618, 3.875, 14.486]]}, "run_times": ["melt and quench of 2 cells with the learned potential PET-MAD, 64 runs (163 atoms): 2,223 to 6,086 s each on 4 vCPUs (AMD EPYC, Intel Xeon).", "r²SCAN relaxation, 128 runs (163 atoms): 107 to 1,267 s each on 16 vCPUs (AMD EPYC, Intel Xeon).", "HSE06 single point, 4 runs (163 atoms): 440 to 743 s each on 16 vCPUs (AMD EPYC)."]}